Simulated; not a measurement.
{"formula": "NiCO3", "space_group": "R-3c", "property": "relaxed structure and ground state", "method": {"name": "vdW-DF2", "program": "VASP 6.6.1", "in_general": "The crystal is relaxed with density functional theory in VASP, a plane-wave PAW code, using vdW-DF2, a nonlocal van der Waals functional, with spin. DFT starts from a learned potential's guess (PET-MAD or PET-OMat) where that lies near the starting structure, and from the starting structure too where the guess goes far. A few collinear magnetic orders are tried wherever a moment survives, and the relaxation keeps the starting symmetry unless such an order lowers it. All this is at 0 K, for perfectly ordered crystals, without zero-point energy, spin–orbit coupling or a Hubbard U. VASP gives the energies, forces and stresses, and our own optimiser moves the atoms and the cell, with the stress corrected for the finite cutoff.", "caveats": ["This functional's exchange is a GGA's, which makes a magnetic insulator's gap far too narrow, or closes it. In our test rev-vdW-DF2 gave NiCl₂ 1.0 eV, where HSE06 gave 4.2."]}, "notes": ["This functional's exchange is a GGA's, which makes a magnetic insulator's gap far too narrow, or closes it. In our test rev-vdW-DF2 gave NiCl₂ 1.0 eV, where HSE06 gave 4.2."], "values": {"volume_Å3_per_atom": 9.71, "density_g_per_cm3": 4.06, "formation_energy_eV_per_atom": -1.295, "band_gap_eV": 1.78, "least_direct_gap_eV": 1.81, "magnetic_order": "antiferromagnetic", "net_spin_moment_μB_per_formula_unit": 0.0, "largest_atomic_spin_moment_μB": 1.57}, "structure": {"cell": {"a": 4.715, "c": 15.123}, "sites": [["Ni", "6b", 0, 0, 0], ["C", "6a", 0, 0, 0.25], ["O", "18e", 0.276, 0, 0.25]], "relaxed_in": "vdW-DF2", "starting_structure": "a measured one from the Crystallography Open Database", "before_relaxation": {"space_group": "R-3c", "cell": {"a": 4.612, "c": 14.735}, "sites": [["Ni", "6b", 0, 0, 0], ["C", "6a", 0, 0, 0.25], ["O", "18e", 0.2799, 0, 0.25]]}}, "measured": ["Measured at an unlisted temperature: a = 4.612 Å and c = 14.735 Å (Pertlik, Acta Crystallographica C, 1986; COD 9007712). The relaxed volume is 7.3% larger. In the measured cell, the relaxed fractional coordinates put every atom within 0.02 Å of its measured place."], "notes_on_the_results": {"notes": ["Relaxed NiCO₃: space group R-3c, 10 atoms in the primitive cell, 9.71 Å³ per atom, 4.06 g/cm³", "Neighbours: Ni has 6 O at 2.13 Å [NiO₆ octahedron]. C has 3 O at 1.30 Å. O has 1 C at 1.30 Å and 2 Ni at 2.13 Å. The shortest Ni–Ni distance is 3.71 Å.", "Formation energy: −1.295 eV per atom, from ferromagnetic fcc Ni (space group Fm-3m), graphite (space group P6_3/mmc) and O₂ molecules.", "Magnetism: antiferromagnetic, with no net moment. Spins are opposed in all of the Ni–Ni pairs at 3.71 Å and in none at 4.72 Å. The spins form alternating (001) layers, 2.5 Å apart. The moments within atomic spheres, whose radii are about 0.4 of each atom's shortest bond and so grow with it, are Ni ±1.57 μB.", "This is the lowest state found from seven collinear starts. On the structure relaxed from parallel spins, rougher runs with fewer k-points give the states these energies in meV per Ni, by the share of Ni–Ni pairs that are opposed: this order (all at 3.71 Å and none at 4.72 Å), −32; 2/3 at 3.71 Å and 2/3 at 4.72 Å, −19.8; half at 3.71 Å and none at 4.72 Å, −16.4; half at 3.71 Å and 2/3 at 4.72 Å, −14.0; parallel, 0. With the full k-points, and relaxed only where that promised a gain, this state lies 32 meV per Ni below parallel spins. This order promised next to none, so its structure is the one to which the parallel start relaxed. The list leaves out further states, from −8.6 up.", "Band gap (vdW-DF2): 1.78 eV, indirect, from a point near k = (0.25, 0.14, 0.99) to a point near k = (0.07, 0.33, 0.33). The least direct gap is 1.81 eV, at a point near k = (0.29, 0.12, 0.76). Here k is in the reciprocal axes of the conventional cell."]}, "run_times": {"this_calculation": ["VASP, vdW-DF2 single point, 6 runs (10 atoms): from 30 s (4×4×4 k-mesh, light settings) to 2.1 min (200 k-points, spin-polarised) on 16 vCPUs, summing to 7.1 min.", "VASP, vdW-DF2 single point, 4 runs (20 atoms, 32 k-points, spin-polarised, light settings): 79 to 92 s each on 32 vCPUs, summing to 5.5 min.", "The learned potential PET-OMat, finite-difference Hessian to precondition DFT's relaxation (10 atoms): 11 s on 4 vCPUs (AMD EPYC).", "VASP, vdW-DF2 relaxation (10 atoms, 4×4×4 k-mesh, spin-polarised, 3 steps): 1.8 min on 16 vCPUs (Intel Xeon).", "VASP, vdW-DF2 single point with band energies (10 atoms, 200 k-points, bands at 331 k-points, spin-polarised): 5.9 min on 16 vCPUs (Intel Xeon).", "Together these used 6.9 vCPU-hours."]}}